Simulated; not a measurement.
{"material": "amorphous SiO₂/largely crystalline HfO₂ with an oxide layer of 50% Ce and 50% Cs, at 3.6×10¹⁴ cations/cm²", "family": "thinner and thicker dipole layers between amorphous silica and largely crystalline hafnia", "design": {"dopant": "Ce", "codopant": "Cs", "share": 50, "cations": 4}, "added_cations_1e14_per_cm2": {"Ce": 1.81, "Cs": 1.81}, "method": "Learned potentials made this structure. NEP89 quenched the two films, and PET-MAD relaxed them, and then, with every mass set to 25 u, melted the middle of the stack at 5000 K, held it at 3200 K for 4.5 ps, cooled it to 1400 K in 9 ps and then to 100 K, and relaxed it. r²SCAN at 500 eV (PAW, Γ point, dipole correction) then relaxed it for up to 12 steps, towards 0.12 eV/Å. Atoms tagged 0 stayed where the potentials put them, and those tagged 2 moved as one body. The undoped stacks' and crystalline oxides' values were calculated beforehand in the DFT code, with the same PAW files. A threshold shift is the vacuum step of a blank, which is the same stack with a layer of HfO₂, less this stack's. The blank's layer has as many cations as this one. What HSE06 adds to the blank is taken from a blank with eight. No cell was tested for whether bonds still join the silica to the hafnia.", "check_against_measurements": "At this dose the method failed its check. With La, Al and Y, mean shifts from the blank were 0.165 V off, where predicting no shift gives 0.166, though the three came out in the measured order. From the stack with no layer, which wasn't the check's zero, they were 0.05 V off. The measured values were interpolated or scaled from other doses, and the other elements and quantities are unchecked at this one. No measured shift was compared for Ce. No measured shift was compared for Cs.", "limits": "There is no silicon channel, gate metal or fixed charge, and the layer was put at the interface by hand. The potentials have no explicit long-range electrostatics. PET-MAD's energies favour large dipoles more than r²SCAN's do, so it probably exaggerates differences between layers. The slab's free faces can set its gap. The melt's height is fixed by an assumed volume for each oxide, which the added thickness mostly repeats.", "note": "This is one small glass. Its step scatters from glass to glass by 0.6 to 1.2 V, depending on the layer, so only the mean of many is a prediction. A state's shares are as the DFT code divides it among the atoms, and another division would give other shares.", "zero_of_the_shifts": "The blank only adds HfO₂ to HfO₂, which should shift nothing, yet its vacuum step lies 0.21 ± 0.05 V from that of the stack with no layer, for an unknown cause. So the zero of these shifts is unsure by about that much, and those from the blank were mostly more negative than the measured ones.", "threshold_shift_of_all_cells_V": {"mean": -0.886, "standard_error": 0.075, "cells": 119, "mean_from_the_stack_with_no_layer": -0.658}, "r2SCAN": {"vacuum_step_hafnia_less_silica_eV": -1.176, "slab_gap_eV": 1.626, "highest_filled_state_shares": {"Si": 0.0, "O": 0.95, "Hf": 0.05, "Cs": 0.0, "Ce": 0.0}, "lowest_empty_state_shares": {"Si": 0.0, "O": 0.04, "Hf": 0.0, "Cs": 0.0, "Ce": 0.95}, "threshold_shift_V": -0.084, "largest_force_left_eV_per_angstrom": 0.127, "dopants": {"Ce": {"effective_coordination_number": 4.68, "oxygen_bond_angstrom": 2.213, "share_of_its_oxygens_on_Si": 0.6, "share_of_its_oxygens_on_Hf": 0.6}, "Cs": {"effective_coordination_number": 6.33, "oxygen_bond_angstrom": 3.139, "share_of_its_oxygens_on_Si": 0.38, "share_of_its_oxygens_on_Hf": 0.69}}, "Si_O_Si_bridges": 44, "oxygens_on_one_Si": 8, "O_O_bonds": 0}, "structure_from_the_learned_potentials": {"cell_angstrom": [10.5, 10.5, 28.0], "elements": "Si O Si O O O O O O Si O O O O Si Si O Si O Si O O O O Si O Si Si O O Si O O Si Si Si O O O Si O Si O O O Si Si Si Si O O O O O O O O O O O Si Si O O Si O O Si O O O O O O O Hf Hf O O Hf O O O Hf O O Hf O Hf O O Hf O Hf O O Hf Hf O O Hf O O Hf O O O O Hf Hf Hf O O O O O Hf O Hf O O O O O O O O Hf Hf O O O Hf Hf Hf O O O O O O Hf Hf O Cs Cs O O Ce Ce O O O", "tags": "000101000011010100011110011110011111011001010010000110010001110111100011112121111121212121212111112212112121222211122122222112111221221212221222111111111", "positions_angstrom": [[9.522, 5.212, 6.353], [1.116, 10.161, 7.563], [8.882, 2.516, 6.346], [2.079, 4.571, 9.867], [2.77, 6.05, 5.52], [8.616, 3.103, 12.249], [8.828, 3.955, 5.569], [6.67, 3.954, 8.919], [2.35, 8.626, 5.638], [1.227, 9.735, 5.974], [2.424, 6.448, 11.55], [4.653, 5.901, 15.259], [7.623, 1.512, 6.079], [4.311, 7.955, 10.25], [9.323, 7.994, 6.292], [3.476, 4.45, 9.054], [2.025, 3.406, 5.258], [4.542, 7.228, 8.803], [2.175, 1.933, 7.308], [2.796, 0.141, 11.216], [8.598, 1.128, 10.378], [0.166, 1.231, 9.057], [2.062, 0.959, 12.396], [5.944, 7.46, 7.985], [6.15, 8.318, 6.605], [4.273, 10.493, 11.898], [7.992, 7.206, 11.799], [9.683, 7.759, 9.419], [2.704, 0.674, 9.664], [8.635, 5.38, 7.72], [1.447, 2.0, 5.851], [7.72, 0.676, 12.733], [6.392, 2.262, 10.908], [8.42, 9.803, 13.284], [9.298, 4.457, 11.632], [0.384, 9.623, 15.035], [1.71, 0.561, 5.13], [4.279, 3.114, 9.522], [3.768, 7.877, 13.1], [3.375, 7.465, 6.089], [9.518, 6.581, 5.51], [7.816, 1.8, 11.585], [7.717, 8.217, 6.185], [4.485, 5.676, 9.276], [3.365, 7.484, 7.714], [2.111, 4.739, 6.234], [1.265, 5.652, 10.756], [8.258, 4.146, 8.696], [6.875, 0.624, 7.245], [3.033, 4.495, 7.53], [9.944, 7.774, 7.798], [7.438, 9.258, 14.427], [0.412, 4.683, 11.781], [5.924, 9.937, 6.697], [8.842, 2.826, 7.944], [9.816, 9.341, 9.762], [4.935, 7.755, 5.633], [0.576, 4.932, 6.732], [10.242, 9.147, 5.604], [0.34, 6.746, 9.998], [9.321, 0.288, 9.221], [5.83, 2.649, 9.412], [5.98, 1.523, 8.237], [8.288, 7.237, 10.157], [3.266, 7.859, 11.535], [9.033, 4.356, 10.06], [8.697, 5.79, 12.311], [1.67, 0.915, 8.461], [10.326, 1.927, 5.974], [8.086, 10.448, 8.09], [1.44, 8.436, 14.654], [4.516, 8.681, 15.465], [4.865, 1.325, 19.172], [10.029, 9.384, 16.414], [1.405, 4.814, 22.865], [1.447, 0.39, 17.431], [8.411, 6.259, 21.335], [1.442, 0.331, 15.344], [3.091, 7.001, 17.123], [10.113, 7.715, 18.728], [8.362, 1.111, 19.22], [2.816, 1.821, 17.062], [6.654, 2.423, 20.859], [1.375, 5.518, 17.297], [1.399, 2.37, 22.802], [4.633, 0.76, 15.243], [3.154, 3.666, 22.441], [6.831, 9.012, 16.91], [6.655, 3.673, 22.445], [1.174, 9.162, 18.718], [4.908, 10.064, 22.862], [2.967, 7.12, 14.994], [10.152, 7.666, 20.844], [3.06, 8.214, 18.765], [8.5, 9.005, 18.793], [1.423, 6.586, 19.192], [8.435, 10.386, 17.416], [5.11, 10.179, 16.966], [6.658, 10.393, 21.048], [8.411, 10.071, 22.859], [6.684, 2.388, 18.711], [3.158, 5.137, 21.05], [8.72, 8.599, 12.236], [6.758, 7.684, 18.64], [10.155, 10.392, 21.038], [6.543, 6.431, 17.01], [3.153, 2.416, 20.854], [6.753, 1.063, 17.164], [4.909, 1.007, 21.339], [10.158, 8.92, 22.428], [1.406, 1.004, 21.327], [10.147, 2.42, 20.848], [4.983, 6.416, 19.155], [3.027, 4.552, 18.124], [8.407, 6.549, 19.268], [8.407, 2.378, 22.811], [4.909, 6.255, 21.338], [5.307, 3.601, 17.878], [3.16, 8.918, 22.432], [6.669, 7.671, 20.853], [3.162, 7.664, 20.849], [3.16, 10.389, 21.041], [4.902, 4.816, 22.87], [1.829, 5.554, 15.314], [3.154, 9.778, 17.425], [1.408, 7.623, 22.797], [5.035, 8.928, 18.725], [9.929, 2.631, 18.761], [4.756, 5.472, 17.372], [8.418, 7.627, 22.81], [6.658, 5.143, 21.056], [10.257, 6.643, 17.112], [8.406, 1.011, 21.333], [1.408, 6.25, 21.331], [3.336, 2.655, 18.681], [4.901, 2.373, 22.815], [9.996, 1.267, 17.281], [4.914, 7.624, 22.808], [8.408, 4.821, 22.866], [10.157, 5.137, 21.045], [0.442, 3.855, 17.659], [6.664, 8.921, 22.438], [10.154, 3.667, 22.437], [1.409, 10.064, 22.852], [3.007, 3.56, 13.424], [8.733, 4.315, 15.574], [8.228, 3.588, 18.42], [2.224, 9.081, 11.259], [6.268, 7.53, 14.844], [3.43, 10.335, 13.953], [1.436, 1.542, 19.201], [6.623, 7.134, 12.646], [9.877, 10.146, 13.888]]}, "structure_after_r2SCAN": {"cell_angstrom": [10.5, 10.5, 28.0], "elements": "Si O Si O O O O O O Si O O O O Si Si O Si O Si O O O O Si O Si Si O O Si O O Si Si Si O O O Si O Si O O O Si Si Si Si O O O O O O O O O O O Si Si O O Si O O Si O O O O O O O Hf Hf O O Hf O O O Hf O O Hf O Hf O O Hf O Hf O O Hf Hf O O Hf O O Hf O O O O Hf Hf Hf O O O O O Hf O Hf O O O O O O O O Hf Hf O O O Hf Hf Hf O O O O O O Hf Hf O Cs Cs O O Ce Ce O O O", "tags": "000101000011010100011110011110011111011001010010000110010001110111100011112121111121212121212111112212112121222211122122222112111221221212221222111111111", "positions_angstrom": [[9.522, 5.212, 6.353], [1.116, 10.161, 7.563], [8.882, 2.516, 6.346], [2.076, 4.66, 9.909], [2.77, 6.05, 5.52], [8.58, 3.125, 12.225], [8.828, 3.955, 5.569], [6.67, 3.954, 8.919], [2.35, 8.626, 5.638], [1.227, 9.735, 5.974], [2.386, 6.594, 11.586], [4.55, 6.542, 15.19], [7.623, 1.512, 6.079], [4.294, 8.017, 10.207], [9.323, 7.994, 6.292], [3.453, 4.475, 9.066], [2.025, 3.406, 5.258], [4.542, 7.228, 8.803], [2.175, 1.933, 7.308], [2.803, 0.268, 11.127], [8.592, 1.21, 10.327], [0.184, 1.256, 9.06], [2.025, 1.18, 12.208], [5.944, 7.46, 7.985], [6.15, 8.318, 6.605], [4.268, 10.71, 11.83], [8.024, 7.323, 11.737], [9.699, 7.82, 9.407], [2.788, 0.72, 9.568], [8.635, 5.38, 7.72], [1.447, 2.0, 5.851], [7.634, 0.608, 12.602], [6.354, 2.282, 10.892], [8.584, 9.887, 13.149], [9.242, 4.503, 11.622], [0.421, 10.416, 14.855], [1.71, 0.561, 5.13], [4.259, 3.136, 9.499], [3.794, 8.156, 12.998], [3.375, 7.465, 6.089], [9.518, 6.581, 5.51], [7.78, 1.825, 11.544], [7.717, 8.217, 6.185], [4.478, 5.691, 9.298], [3.365, 7.484, 7.714], [2.111, 4.739, 6.234], [1.256, 5.741, 10.794], [8.258, 4.146, 8.696], [6.875, 0.624, 7.245], [3.033, 4.495, 7.53], [9.944, 7.774, 7.798], [7.849, 9.277, 14.439], [0.348, 4.812, 11.82], [5.924, 9.937, 6.697], [8.842, 2.826, 7.944], [9.835, 9.398, 9.746], [4.935, 7.755, 5.633], [0.576, 4.932, 6.732], [10.242, 9.147, 5.604], [0.342, 6.819, 10.009], [9.32, 0.333, 9.204], [5.805, 2.661, 9.396], [5.98, 1.523, 8.237], [8.284, 7.324, 10.106], [3.236, 8.002, 11.471], [9.054, 4.376, 10.045], [8.542, 5.827, 12.249], [1.67, 0.915, 8.461], [10.326, 1.927, 5.974], [8.086, 10.448, 8.09], [1.552, 9.269, 14.586], [4.516, 9.42, 15.233], [4.82, 2.211, 18.929], [10.068, 10.311, 16.251], [1.354, 5.791, 22.646], [1.392, 1.295, 17.195], [8.359, 7.236, 21.116], [1.368, 1.225, 15.073], [3.04, 7.854, 16.945], [10.066, 8.7, 18.519], [8.314, 2.052, 18.995], [2.764, 2.732, 16.816], [6.602, 3.4, 20.64], [1.295, 6.435, 17.179], [1.347, 3.347, 22.583], [4.66, 1.56, 15.029], [3.102, 4.643, 22.222], [6.786, 10.006, 16.733], [6.604, 4.65, 22.226], [1.148, 10.129, 18.53], [4.857, 11.041, 22.642], [2.9, 7.789, 14.836], [10.1, 8.643, 20.625], [3.01, 9.153, 18.535], [8.464, 9.976, 18.591], [1.368, 7.553, 18.992], [8.388, 11.335, 17.202], [5.092, 11.127, 16.805], [6.607, 11.37, 20.829], [8.359, 11.048, 22.64], [6.644, 3.324, 18.501], [3.107, 6.114, 20.83], [8.934, 8.61, 12.203], [6.711, 8.646, 18.419], [10.103, 11.369, 20.819], [6.441, 7.363, 16.81], [3.101, 3.393, 20.634], [6.725, 2.037, 16.934], [4.857, 1.984, 21.12], [10.106, 9.897, 22.208], [1.354, 1.981, 21.108], [10.095, 3.397, 20.629], [4.938, 7.378, 18.978], [2.943, 5.442, 17.989], [8.352, 7.521, 19.035], [8.355, 3.355, 22.592], [4.857, 7.232, 21.119], [5.223, 4.5, 17.72], [3.108, 9.895, 22.212], [6.617, 8.648, 20.634], [3.11, 8.641, 20.63], [3.108, 11.366, 20.822], [4.851, 5.793, 22.65], [1.666, 6.34, 15.179], [3.096, 10.655, 17.11], [1.356, 8.6, 22.578], [4.962, 9.864, 18.521], [9.867, 3.549, 18.538], [4.682, 6.353, 17.269], [8.366, 8.604, 22.591], [6.606, 6.121, 20.837], [10.214, 7.595, 16.923], [8.354, 1.988, 21.114], [1.356, 7.227, 21.112], [3.274, 3.541, 18.467], [4.849, 3.35, 22.596], [9.956, 2.203, 17.047], [4.862, 8.601, 22.589], [8.356, 5.798, 22.647], [10.105, 6.114, 20.826], [0.356, 4.776, 17.432], [6.612, 9.898, 22.218], [10.102, 4.644, 22.218], [1.357, 11.041, 22.633], [2.619, 3.913, 13.955], [8.682, 5.509, 15.461], [8.172, 4.523, 18.2], [2.216, 9.224, 11.164], [6.115, 8.113, 14.602], [3.427, 10.98, 13.848], [1.39, 2.471, 18.962], [6.624, 7.485, 12.506], [9.969, 10.581, 13.573]]}, "run_times": ["melt and quench of 2 cells with the learned potential PET-MAD, 64 runs (153 atoms): 3,071 to 5,132 s each on 4 vCPUs (AMD EPYC, Intel Xeon).", "r²SCAN relaxation, 125 runs (153 atoms): 310 to 4,930 s each on 16 vCPUs (AMD EPYC, Intel Xeon).", "HSE06 single point, 4 runs (153 atoms): 398 to 984 s each on 16 vCPUs (AMD EPYC, Intel Xeon).", "r²SCAN relaxation, with no result as it passed its time limit: 21,604 s on 16 vCPUs (AMD EPYC)."]}